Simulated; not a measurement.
{"series": "Ions by the loss of H from SnHₙBr, in the gas", "what_changes": "the number of H ligands, n", "about": "These values are gathered from the members' own records, and the series may have further members that aren't given here. A pair of members is compared in the methods that have both. The methods disagree on it if two put it in opposite orders, each by more than any stated margin, and it's otherwise too close to tell if one is within that margin. Signs are counted likewise. A percentage is null where the mean size is within the margin. Agreement between methods doesn't show that they're right.", "quantities": [{"quantity": "the threshold at 0 K of dissociative attachment, with the electron on what is lost, in eV", "methods_and_checks": ["A threshold is the least energy that an electron has to bring for the parts at rest, with no barrier or resonance calculated, and a negative one means that the step gives out energy. Single points in PySCF, in a triple-zeta basis with diffuse functions (quadruple zeta for CCSD(T)), on ωB97X-D3(BJ) structures, with a shared spin–orbit shift and, unless the value is vertical, zero-point energy. A member may never have been made. Each ion has the lowest form that any start reached. Other isomers weren't searched for, and may lie lower. Thresholds of attachment aren't checked against measurements."], "members": [{"member": "e⁻ + SnHBr → SnBr + H⁻", "ωB97M-V": 1.73, "PBE0-D3(BJ)": 1.82, "r²SCAN-D4": 1.76, "B2GP-PLYP-D3(BJ)": 1.89, "CCSD(T)": 1.78}, {"member": "e⁻ + SnH2Br → SnHBr + H⁻", "ωB97M-V": 0.85, "PBE0-D3(BJ)": 1.0, "r²SCAN-D4": 1.01, "B2GP-PLYP-D3(BJ)": 0.96, "CCSD(T)": 0.84}, {"member": "e⁻ + SnH3Br → SnH2Br + H⁻", "ωB97M-V": 2.36, "PBE0-D3(BJ)": 2.41, "r²SCAN-D4": 2.31, "B2GP-PLYP-D3(BJ)": 2.53, "CCSD(T)": 2.42}], "agreement": {"margin": 0.05, "all methods": {"on_each_member's_sign": {"agree": 3, "disagree": 0}, "on_each_pair's_order": {"agree": 3, "disagree": 0}}, "PBE0-D3(BJ) against ωB97M-V": {"on_each_member's_sign": {"agree": 3, "disagree": 0}, "on_each_pair's_order": {"agree": 3, "disagree": 0}, "mean_difference": 0.0967, "mean_absolute_difference_as_percent_of_the_mean_size": 5.9, "mean_absolute_difference_in_changes_between_members_as_percent_of_their_mean_size": 6.6}, "r²SCAN-D4 against ωB97M-V": {"on_each_member's_sign": {"agree": 3, "disagree": 0}, "on_each_pair's_order": {"agree": 3, "disagree": 0}, "mean_difference": 0.0467, "mean_absolute_difference_as_percent_of_the_mean_size": 4.9, "mean_absolute_difference_in_changes_between_members_as_percent_of_their_mean_size": 13.9}, "B2GP-PLYP-D3(BJ) against ωB97M-V": {"on_each_member's_sign": {"agree": 3, "disagree": 0}, "on_each_pair's_order": {"agree": 3, "disagree": 0}, "mean_difference": 0.147, "mean_absolute_difference_as_percent_of_the_mean_size": 8.9, "mean_absolute_difference_in_changes_between_members_as_percent_of_their_mean_size": 4.0}, "CCSD(T) against ωB97M-V": {"on_each_member's_sign": {"agree": 3, "disagree": 0}, "on_each_pair's_order": {"agree": 3, "disagree": 0}, "mean_difference": 0.0333, "mean_absolute_difference_as_percent_of_the_mean_size": 2.4, "mean_absolute_difference_in_changes_between_members_as_percent_of_their_mean_size": 4.6}}}, {"quantity": "the threshold at 0 K of dissociative ionisation, in eV", "methods_and_checks": ["A threshold is the least energy that an electron has to bring for the parts at rest, with no barrier or resonance calculated, and a negative one means that the step gives out energy. Single points in PySCF, in a triple-zeta basis with diffuse functions (quadruple zeta for CCSD(T)), on ωB97X-D3(BJ) structures, with a shared spin–orbit shift and, unless the value is vertical, zero-point energy. A member may never have been made. Each ion has the lowest form that any start reached. Other isomers weren't searched for, and may lie lower. The check that follows covers only the members that are marked as within it. On 16 measured thresholds of dissociative ionisation (of halomethanes, three hydrides and three carbonyls), ωB97M-V is off by a mean of 0.25 eV (2.1%), which passes the limit of 3% that was set beforehand, as do its trends."], "members": [{"member": "e⁻ + SnHBr → SnBr⁺ + H + 2 e⁻", "ωB97M-V": 9.59, "PBE0-D3(BJ)": 9.52, "r²SCAN-D4": 9.6, "B2GP-PLYP-D3(BJ)": 9.45, "CCSD(T)": 9.59}, {"member": "e⁻ + SnH2Br → SnHBr⁺ + H + 2 e⁻", "ωB97M-V": 10.54, "PBE0-D3(BJ)": 10.42, "r²SCAN-D4": 10.49, "B2GP-PLYP-D3(BJ)": 10.39, "CCSD(T)": 10.56}, {"member": "e⁻ + SnH3Br → SnH2Br⁺ + H + 2 e⁻", "ωB97M-V": 10.83, "PBE0-D3(BJ)": 10.73, "r²SCAN-D4": 10.82, "B2GP-PLYP-D3(BJ)": 10.73, "CCSD(T)": 10.87}], "agreement": {"margin": 0.05, "all methods": {"on_each_member's_sign": {"agree": 3, "disagree": 0}, "on_each_pair's_order": {"agree": 3, "disagree": 0}}, "PBE0-D3(BJ) against ωB97M-V": {"on_each_member's_sign": {"agree": 3, "disagree": 0}, "on_each_pair's_order": {"agree": 3, "disagree": 0}, "mean_difference": -0.0967, "mean_absolute_difference_as_percent_of_the_mean_size": 0.9, "mean_absolute_difference_in_changes_between_members_as_percent_of_their_mean_size": 4.0}, "r²SCAN-D4 against ωB97M-V": {"on_each_member's_sign": {"agree": 3, "disagree": 0}, "on_each_pair's_order": {"agree": 3, "disagree": 0}, "mean_difference": -0.0167, "mean_absolute_difference_as_percent_of_the_mean_size": 0.2, "mean_absolute_difference_in_changes_between_members_as_percent_of_their_mean_size": 4.8}, "B2GP-PLYP-D3(BJ) against ωB97M-V": {"on_each_member's_sign": {"agree": 3, "disagree": 0}, "on_each_pair's_order": {"agree": 3, "disagree": 0}, "mean_difference": -0.13, "mean_absolute_difference_as_percent_of_the_mean_size": 1.3, "mean_absolute_difference_in_changes_between_members_as_percent_of_their_mean_size": 4.0}, "CCSD(T) against ωB97M-V": {"on_each_member's_sign": {"agree": 3, "disagree": 0}, "on_each_pair's_order": {"agree": 3, "disagree": 0}, "mean_difference": 0.02, "mean_absolute_difference_as_percent_of_the_mean_size": 0.2, "mean_absolute_difference_in_changes_between_members_as_percent_of_their_mean_size": 3.2}}}, {"quantity": "the threshold at 0 K of dissociative attachment, with the electron on what remains, in eV", "methods_and_checks": ["A threshold is the least energy that an electron has to bring for the parts at rest, with no barrier or resonance calculated, and a negative one means that the step gives out energy. Single points in PySCF, in a triple-zeta basis with diffuse functions (quadruple zeta for CCSD(T)), on ωB97X-D3(BJ) structures, with a shared spin–orbit shift and, unless the value is vertical, zero-point energy. A member may never have been made. Each ion has the lowest form that any start reached. Other isomers weren't searched for, and may lie lower. Thresholds of attachment aren't checked against measurements."], "members": [{"member": "e⁻ + SnHBr → SnBr⁻ + H", "ωB97M-V": 1.12, "PBE0-D3(BJ)": 0.97, "r²SCAN-D4": 0.94, "B2GP-PLYP-D3(BJ)": 1.04, "CCSD(T)": 1.06}, {"member": "e⁻ + SnH2Br → SnHBr⁻ + H", "ωB97M-V": 0.13, "PBE0-D3(BJ)": 0.07, "r²SCAN-D4": 0.1, "B2GP-PLYP-D3(BJ)": 0.03, "CCSD(T)": 0.07}, {"member": "e⁻ + SnH3Br → SnH2Br⁻ + H", "ωB97M-V": 0.52, "PBE0-D3(BJ)": 0.46, "r²SCAN-D4": 0.46, "B2GP-PLYP-D3(BJ)": 0.45, "CCSD(T)": 0.51}], "agreement": {"margin": 0.05, "all methods": {"on_each_member's_sign": {"agree": 2, "disagree": 0, "too_close_to_tell": 1}, "on_each_pair's_order": {"agree": 3, "disagree": 0}}, "PBE0-D3(BJ) against ωB97M-V": {"on_each_member's_sign": {"agree": 3, "disagree": 0}, "on_each_pair's_order": {"agree": 3, "disagree": 0}, "mean_difference": -0.09, "mean_absolute_difference_as_percent_of_the_mean_size": 15.3, "mean_absolute_difference_in_changes_between_members_as_percent_of_their_mean_size": 9.1}, "r²SCAN-D4 against ωB97M-V": {"on_each_member's_sign": {"agree": 3, "disagree": 0}, "on_each_pair's_order": {"agree": 3, "disagree": 0}, "mean_difference": -0.09, "mean_absolute_difference_as_percent_of_the_mean_size": 15.3, "mean_absolute_difference_in_changes_between_members_as_percent_of_their_mean_size": 15.2}, "B2GP-PLYP-D3(BJ) against ωB97M-V": {"on_each_member's_sign": {"agree": 2, "disagree": 0, "too_close_to_tell": 1}, "on_each_pair's_order": {"agree": 3, "disagree": 0}, "mean_difference": -0.0833, "mean_absolute_difference_as_percent_of_the_mean_size": 14.1, "mean_absolute_difference_in_changes_between_members_as_percent_of_their_mean_size": 3.0}, "CCSD(T) against ωB97M-V": {"on_each_member's_sign": {"agree": 3, "disagree": 0}, "on_each_pair's_order": {"agree": 3, "disagree": 0}, "mean_difference": -0.0433, "mean_absolute_difference_as_percent_of_the_mean_size": 7.3, "mean_absolute_difference_in_changes_between_members_as_percent_of_their_mean_size": 5.1}}}]}